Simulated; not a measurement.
{"formula": "YAgSn2Se4", "space_group": "P2/m", "property": "relaxed structure and formation energy", "method": {"name": "r²SCAN+rVV10", "program": "dft"}, "notes": ["A learned potential took the relaxation's first steps, and DFT finished it. No distortion of lower symmetry was looked for, except any that an order of spins or orbitals brings, so the crystal may be unstable against one.", "The values with spin–orbit coupling rest on a further run, with no atom moved. All the others leave it out.", "The hull is built from a list of measured and predicted phases of these elements, in the same method. Most of those were relaxed by a learned potential and then loosely by DFT, which in a few left the potential's cell as it was.", "In our tests the cohesive energies of 22 transition metals missed by 0.4 eV per atom on average, and a compound carries its elements' errors in proportion.", "A label such as Sn1 counts that element's sites, in the structure's order.", "The formation energy is relative to fcc Ag, hcp Y (ferromagnetic in r²SCAN+rVV10, unlike the real metal; the moments lower that metal by about 40 meV per Y atom), grey Sn and trigonal Se.", "Our list of phases has no other structure of this formula, so none was compared.", "r²SCAN+rVV10 puts Cu's and Ag's filled d levels too high, so such a compound's gap is typically 0.6 to 1.1 eV too narrow, and can close."], "caution": "Some of these results are doubtful; see the notes after them.", "structure": {"cell": {"a": 7.089, "b": 4.146, "c": 7.337, "beta": 109.34}, "sites": [["Ag", "1a", 0, 0, 0], ["Y", "1e", 0.5, 0.5, 0], ["Sn", "1f", 0, 0.5, 0.5], ["Sn", "1g", 0.5, 0, 0.5], ["Se", "2m", 0.259, 0, 0.7625], ["Se", "2n", 0.2474, 0.5, 0.2353]], "relaxed_in": "r²SCAN+rVV10", "before_relaxation": {"source": "a calculated one from the Alexandria database", "space_group": "P2/m", "cell": {"a": 7.174, "b": 4.19, "c": 7.402, "beta": 109.43}, "sites": [["Ag", "1a", 0, 0, 0], ["Y", "1e", 0.5, 0.5, 0], ["Sn", "1f", 0, 0.5, 0.5], ["Sn", "1g", 0.5, 0, 0.5], ["Se", "2m", 0.2601, 0, 0.7626], ["Se", "2n", 0.2477, 0.5, 0.2347]]}}, "values": {"formation_energy_eV_per_atom": -0.867, "energy_above_hull_meV_per_atom": 87, "cohesive_energy_eV_per_atom": 4.02, "band_gap_eV": 0.64, "gap_is_direct": false, "least_direct_gap_eV": 0.79, "density_g_per_cm3": 6.12, "volume_Å3_per_atom": 25.43, "magnetic_order": "none", "formation_energy_with_spin_orbit_eV_per_atom": -0.86, "band_gap_with_spin_orbit_eV": 0.61, "least_direct_gap_with_spin_orbit_eV": 0.75, "dimensions_of_bonding": 3, "is_polar": false, "nearest_neighbours_Å": {"Y–Se": 2.87, "Ag–Se": 2.89, "Sn–Se": 2.97}, "neighbours": {"Ag": "6 Se (4 at 2.89 and 2 at 2.92 Å) [AgSe₆ octahedron]", "Y": "6 Se (2 at 2.87 and 4 at 2.88 Å) [YSe₆ octahedron]", "Sn1": "6 Se (4 at 3.01 and 2 at 3.02 Å) [SnSe₆ octahedron]", "Sn2": "6 Se (2 at 2.97 and 4 at 3.00 Å) [SnSe₆ octahedron, angles 86 to 94°]", "Se1": "2 Y at 2.88 Å, 1 Ag at 2.92 Å and 3 Sn (1 at 2.97 and 2 at 3.01 Å)", "Se2": "1 Y at 2.87 Å, 2 Ag at 2.89 Å and 3 Sn (2 at 3.00 and 1 at 3.02 Å)"}, "lowest_mixture_of_other_formulas": [{"formula": "SnSe", "space_group": "Pnma", "share_of_atoms": 0.5, "formation_energy_eV_per_atom": -0.478, "structure_is_from": "the Materials Project"}, {"formula": "YAgSe2", "space_group": "P-42_1m", "share_of_atoms": 0.5, "formation_energy_eV_per_atom": -1.43, "structure_is_by_analogy": true}], "energy_above_that_mixture_meV_per_atom": 87}, "notes_on_the_results": {"notes": ["With a gap as narrow as this crystal's, r²SCAN+rVV10 can put the wrong valley lowest, as it does in Ge.", "Through its 6 Se, Ag shares edges with 2 Ag, 4 Y and 6 Sn, and corners with 6 Sn. Through its 6 Se, Y shares edges with 4 Ag, 2 Y and 6 Sn, and corners with 6 Sn. Through its 6 Se, Sn1 shares edges with 4 Ag, 2 Y and 6 Sn, and corners with 6 Y. Through its 6 Se, Sn2 shares edges with 2 Ag, 4 Y and 6 Sn, and corners with 6 Ag.", "No moments survive from a start with parallel spins.", "The band gap is indirect, from the zone-boundary point k = (0, 0.5, 0) to the zone-boundary point k = (0, 0, 0.5). The least direct gap lies at the zone-boundary point k = (0, 0, 0.5). Here k is in the reciprocal axes of the conventional cell."], "on_the_method": {"known_error": "On compounds with a large volume per atom in our tests, it missed measured formation enthalpies by 0.06 eV per atom and volumes by 1.7% on average. Its competing phases and elements may have used any of our builds. Put on one zero, their energies agreed within 0.13 meV per atom in nine of ten, but about one magnetic run in fifty ended in another state."}}, "run_times": {"relaxation_and_ground_state": ["The learned potential PET-MAD, first guess at the structure, which DFT may not use (8 atoms): 14 s on 4 vCPUs (AMD EPYC).", "r²SCAN+rVV10 single point, 3 runs (8 atoms): from 8 s (54 k-points) to 14 s (200 k-points) on 4 vCPUs (AMD EPYC), summing to 34 s.", "r²SCAN+rVV10 single point (8 atoms, 256 k-points): 8 s on 16 vCPUs (AMD EPYC).", "r²SCAN+rVV10 relaxation (8 atoms, 96 k-points, 5 steps): 8 s on 16 vCPUs (AMD EPYC).", "r²SCAN+rVV10 single point with band energies (8 atoms, 120 k-points, bands at 193 k-points): 11 s on 16 vCPUs (AMD EPYC).", "r²SCAN+rVV10 single point with band energies (8 atoms, 120 k-points, bands at 27 k-points): 15 s on 4 vCPUs (AMD EPYC).", "r²SCAN+rVV10+SOC single point with band energies (8 atoms, 54 k-points, bands at 11 k-points): 10 s on 16 vCPUs (AMD EPYC).", "Together these used 14 vCPU-minutes."]}}